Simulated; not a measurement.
{"formula": "Y2RhSbO7", "space_group": "Imma", "property": "dielectric response", "method": {"name": "r²SCAN perturbation theory, at 0 K", "program": "dft", "known_error": "In our tests against measurements, in r²SCAN, electronic permittivities over 5, in transition metals' compounds, were typically 16% too high (12 crystals), and static ones under 20 in those compounds were 13% off (10, mostly measured at room temperature)."}, "notes": ["In our tests on crystals that have gaps under 1.5 eV and no Pb or Bi, the electronic permittivity was up to 40% off.", "The indices and the reflectance, at normal incidence, hold well below the gap and above the vibrations, and the polarisability is by Clausius and Mossotti's relation. A single permittivity is a mean over directions, and the single index and the reflectance follow from the mean electronic permittivity. The principal indices are listed lowest first, and the birefringence is their spread.", "Tensors have x along a and y in the plane of a and b, and a Born tensor is that of the atom at its site's listed position, with a row for each direction of the field. An element's sites are numbered in the structure's order.", "The listed frequencies are harmonic, at Γ and transverse, with each degenerate set given once. Stability away from Γ wasn't calculated.", "The values leave out spin–orbit coupling.", "The remaining notes are on the crystal's structure and ground state.", "In our tests on compounds of Rh, Ir, Pd, Pt or Au with oxygen or a halogen, the gap in r²SCAN was typically 30 to 50% narrower than HSE06's, which may itself be too wide."], "caution": "Some of these results are doubtful; see the notes after them.", "values": {"static_permittivity": 15.2, "electronic_permittivity": 5.04, "ionic_permittivity": 10.2, "refractive_index": 2.25, "principal_refractive_indices": [2.214, 2.216, 2.305], "birefringence": 0.091, "reflectance_below_the_gap": 0.147, "electronic_polarisability_Å3_per_formula_unit": 18.4, "static_permittivity_tensor": [[15.4, 0, 0], [0, 15.4, 0], [0, 0, 14.9]], "electronic_permittivity_tensor": [[5.31, 0, 0], [0, 4.9, 0], [0, 0, 4.91]], "born_charges_e": [{"site": "Y1", "mean": 3.94, "tensor": [[3.63, 0, 0], [0, 4.04, -0.24], [0, -0.33, 4.15]]}, {"site": "Y2", "mean": 3.93, "tensor": [[3.97, 0, 0.26], [0, 4.08, 0], [0.25, 0, 3.73]]}, {"site": "Rh", "mean": 2.33, "tensor": [[1.97, 0, -1.31], [0, 3.07, 0], [-1.0, 0, 1.96]]}, {"site": "Sb", "mean": 5.06, "tensor": [[5.09, 0, 0], [0, 4.82, 0.09], [0, -0.24, 5.27]]}, {"site": "O1", "mean": -2.63, "tensor": [[-2.72, 0, 0], [0, -2.53, 0], [0, 0, -2.64]]}, {"site": "O2", "mean": -2.38, "tensor": [[-1.8, 0, 0], [0, -3.18, 0], [0, 0, -2.16]]}, {"site": "O3", "mean": -2.04, "tensor": [[-2.76, 0, 0], [0, -1.53, 0], [0, 0, -1.85]]}, {"site": "O4", "mean": -2.05, "tensor": [[-1.85, -0.04, -0.23], [-0.18, -2.19, -0.57], [-0.34, -0.45, -2.12]]}], "infrared_active_frequencies_cm-1": [80, 104, 119, 121, 141, 142, 181, 181, 183, 195, 205, 226, 235, 247, 248, 280, 291, 328, 328, 336, 340, 360, 380, 405, 414, 442, 463, 482, 485, 503, 538, 621, 633, 671, 751], "permittivity_that_each_adds": [0.05, 0.03, 1.02, 0.29, 1.49, 1.04, 0.41, 0.09, 0.21, 0.07, 0.04, 0.01, 0.57, 0.26, 0.12, 0.1, 0.03, 0.12, 0.0, 0.07, 0.02, 0.05, 0.84, 0.79, 0.92, 0.18, 0.62, 0.02, 0.01, 0.04, 0.22, 0.13, 0.21, 0.08, 0.03], "other_optical_frequencies_cm-1": [93, 129, 193, 228, 233, 249, 285, 289, 317, 343, 364, 395, 413, 417, 430, 442, 476, 508, 525, 553, 566, 581, 639, 644, 683, 690, 726, 773], "highest_polar_longitudinal_frequency_cm-1": 770}, "structure": {"cell": {"a": 7.197, "b": 7.319, "c": 10.195}, "sites": [["Y", "4a", 0, 0, 0], ["Y", "4c", 0.25, 0.25, 0.25], ["Rh", "4d", 0.25, 0.25, 0.75], ["Sb", "4b", 0, 0, 0.5], ["O", "4e", 0, 0.25, 0.1286], ["O", "4e", 0, 0.25, 0.4232], ["O", "4e", 0, 0.25, 0.8486], ["O", "16j", 0.2056, 0.0332, 0.6261]], "relaxed_in": "r²SCAN", "starting_structure": "a guess, made by putting other elements into another crystal's structure, and relaxing or resizing it with learned potentials"}, "ground_state": {"method": "r²SCAN", "program": "dft", "energy_above_hull_meV_per_atom": 0, "magnetic_order": "none"}, "notes_on_the_results": {"notes": ["The k-mesh may be coarse for the vibrations. It wasn't refined further, since a small error in their forces would change the static permittivity by under 4%.", "Of the 10.2 that the ions add to the mean permittivity, 1.49 comes from the vibration at 141 cm⁻¹ (kinetic energy 53% Y, 29% Rh and 14% O), 1.04 from that at 142 cm⁻¹ (58% Y, 21% Rh and 12% Sb) and 1.02 from that at 119 cm⁻¹ (48% Y and 43% Sb). The polar vibrations' mean frequency, weighted by what each adds and taken over inverse squares, is 188 cm⁻¹.", "The lowest optical vibration's kinetic energy is 96% Y, and the highest one's 100% O.", "The structure's symmetry forbids piezoelectricity."]}, "run_times": {"this_property": ["r²SCAN DFPT Γ-point phonons, permittivity and Born charges with their ground state (22 atoms, 72 k-points, further k-points of its own for the field's response): 3.1 min on 16 vCPUs (Intel Xeon)."]}}